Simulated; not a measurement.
{"formula": "BiSn4TeSe2", "space_group": "P2/m", "property": "Bader charges", "method": {"name": "r²SCAN+rVV10, with Bader's analysis of the density", "program": "our DFT code", "known_error": "In our tests on over 100 crystals, our DFT code's and VASP's mean charges of an element differed by 0.01 e in the median, and by about 0.3 e at most, in perchlorates, where our DFT code's match a calculation with all the electrons."}, "notes": ["Sites are numbered by element in the order of the structure's list, and are given only where an element's atoms differ by 0.05 e or more.", "A Bader charge is not an oxidation state: in a salt it's usually smaller, and in an alloy it also counts how the atoms share the space.", "Our own script averages the atoms' charges, and gives any maximum of the density on a bond between two like atoms of a non-metal or metalloid to those atoms.", "Electrons between the atoms, as in an electride, count as an atom's unless the density has a maximum there.", "The values leave out spin–orbit coupling."], "structure": {"cell": {"a": 7.467, "b": 4.322, "c": 7.547, "beta": 109.17}, "sites": [["Bi", "1a", 0, 0, 0], ["Sn", "2m", 0.2653, 0, 0.7567], ["Sn", "2n", 0.2611, 0.5, 0.2504], ["Te", "1f", 0, 0.5, 0.5], ["Se", "1e", 0.5, 0.5, 0], ["Se", "1g", 0.5, 0, 0.5]], "relaxed_in": "r²SCAN+rVV10", "starting_structure": "a calculated one from the Alexandria database"}, "values": {"mean_charges_e": {"Bi": -0.42, "Sn": 0.7, "Te": -0.68, "Se": -0.85}, "charges_of_unlike_sites_e": {"Sn1": 0.73, "Sn2": 0.67, "Se1": -0.88, "Se2": -0.81}, "mean_basin_volumes_Å3": {"Bi": 34.6, "Sn": 24.9, "Te": 36.1, "Se": 29.8}}, "ground_state": {"method": "r²SCAN+rVV10", "program": "our DFT code", "energy_above_hull_meV_per_atom": 95, "magnetic_order": "none"}, "run_times": {"this_property": ["Our DFT code, r²SCAN+rVV10 single point with Bader charges (8 atoms, 384 k-points): 17 s on 16 vCPUs (AMD EPYC)."]}}